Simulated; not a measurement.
{"formula": "InSnF3", "space_group": "P2_1/m", "property": "refractive index and optical absorption", "method": {"name": "r²SCAN+rVV10 by independent particles, moved to HSE06's gap, without excitons, local fields, phonons or spin–orbit coupling", "program": "dft", "known_error": "In our tests on 54 crystals with direct gaps over 1.2 eV, it missed the refractive index measured below the gap by 3% on average, while Abbe numbers were about a quarter too high, and absorption near the edge was often only half the measured."}, "notes": ["Local fields would lower the index and the absorption most for light polarised perpendicular to its layers. In our tests on four layered semiconductors, that index less the one within the layers was 0.2 to 0.6 too high, so a large birefringence may be half the real one, and a small one many times too small or of the wrong sign.", "The onsets share the error of HSE06's gap. In our tests on 31 oxides and halides of Zn, Cd, Ga, In, Ge, Sn or Sb, HSE06's gap was nearly always narrower than the measured one, by 0.55 eV on average.", "Coordinates of k are in the reciprocal axes of the conventional cell.", "The remaining notes are on the crystal's structure and ground state.", "The gap of a halide in r²SCAN+rVV10 is typically 25 to 35% too narrow, by our tests."], "caution": "The crystal's structure or ground state is in some doubt; see the notes after the results.", "structure": {"cell": {"a": 4.388, "b": 5.875, "c": 7.453, "beta": 107.75}, "sites": [["In", "2e", 0.1216, 0.25, -0.0637], ["Sn", "2e", 0.7126, 0.25, 0.42], ["F", "2e", 0.1767, 0.25, 0.3507], ["F", "4f", 0.4078, 0.5132, 0.7939]], "relaxed_in": "r²SCAN+rVV10", "starting_structure": "a calculated one from the Alexandria database"}, "values": {"refractive_index_at_long_wavelengths": 2.16, "electronic_permittivity": 4.66, "refractive_index_at_589_nm": 2.39, "refractive_index_at_589_nm_by_polarisation": {"perpendicular to the bc plane": 2.1, "along c": 2.2, "along b": 2.81}, "birefringence_at_long_wavelengths": 0.381, "birefringence_at_589_nm": 0.709, "abbe_number": null, "onset_of_direct_absorption_at_1_per_μm_eV": 2.54, "onset_above_band_gap_eV": 0.34, "onset_of_direct_absorption_at_10_per_μm_eV": 2.64, "direct_absorption_at_589_nm_per_μm": 0, "efficiency_of_an_ideal_solar_cell_0.5_μm_thick_by_direct_absorption_percent": 9.9}, "ground_state": {"method": "r²SCAN+rVV10", "program": "dft", "energy_above_hull_meV_per_atom": 106, "magnetic_order": "none"}, "notes_on_the_results": {"notes": ["Every transition is moved up by 0.43 eV, which makes the least direct gap 2.54 eV, as in HSE06. The band gap in HSE06 is 2.20 eV, and without phonons nothing is absorbed between the two.", "The transition across r²SCAN+rVV10's least direct gap, at a point near k = (0.07, 0, −0.3), is allowed: its Kane energy 2|p|²/m is 2.47 eV, as a mean over polarisations.", "Some polarisation reaches 1 per μm at 2.54 eV, and at 3.20 eV all of them do, a spread of 0.66 eV. The first polarisation lies along b and the last nearly perpendicular to the bc plane, 90° apart.", "Up to 10 eV, the mean ε₂, smoothed by 0.1 eV, has a peak of 6.6 at 5.4 eV.", "The mean index rises by 0.5128 from 656 to 486 nm, for an Abbe number of 2.7, which doesn't count, since the crystal absorbs at or near those wavelengths.", "Sunlight (AM1.5G) offers 10.6 mA/cm² above the band gap of 2.20 eV, of which a film 500 nm thick on a mirror, with no reflection at its front, absorbs 5.7 by direct transitions. With only the radiative loss of a perfect absorber with that gap, a film's efficiency would be 9.9%. With so indirect a gap a real film also absorbs with a phonon's help, as silicon does, and could be far more efficient.", "The remaining notes are on the crystal's structure and ground state.", "The crystal's relaxation moved far from the starting structure."]}, "run_times": {"this_property": ["HSE06 single point with band energies (10 atoms, 48 k-points, bands at 6 k-points): 14 s on 16 vCPUs (AMD EPYC).", "r²SCAN+rVV10 single point with independent-particle optics (10 atoms, 90 k-points, 45-point k-mesh for the optics, 85 bands, k·p interpolation between the k-points): 32 s on 4 vCPUs (AMD EPYC).", "r²SCAN+rVV10 single point with independent-particle optics (10 atoms, 90 k-points, 1 k-point for the optics, 17 empty bands): 19 s on 4 vCPUs (AMD EPYC).", "Together these used 7.1 vCPU-minutes."]}}